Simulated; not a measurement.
{"formula": "In2Ga3", "space_group": "R-3m", "property": "orbital make-up of the electronic states", "method": {"name": "r²SCAN, with Löwdin's projections of the states", "program": "our DFT code", "known_error": "In our tests on 61 crystals, our DFT code and VASP agreed within 0.05 eV on a centre and 1 point on a share nine times in ten, but another choice of orbitals often changes a share by 10 to 60% of itself, and typically moves a centre by 0.1 eV, or by 0.3 for an early metal's d and 0.7 for a metal's p."}, "notes": ["Our DFT code projects the states on free atoms' orbitals, made orthogonal by Löwdin's method, and our own script averages over energy, so counts and shares are approximate.", "A shell's centre is the mean energy of the middle 80% of its filled states, over all its element's atoms, and its marks are the means around their 10% and 90% points. Its count includes its share of the bonds, so a formally empty shell has one too.", "Energies are from the Fermi level, and states are counted down to −17 eV. A shell may have gaps between its marks, so its centre is a mean and needn't be a level. Weight in a distant band can pull a mark far out, and the centre too.", "Densities of states are of both spins, and are converged to about 5%, except beside narrow peaks and in dips. Those at the Fermi level are averaged over about 0.1 eV, so beside a steep edge they take in its tail.", "The rest of the states lies in shells that aren't named, such as most elements' outer s, or in no orbital, as between the atoms.", "These states are calculated without spin–orbit coupling, which would split In 5p."], "structure": {"cell": {"a": 5.666, "c": 23.216}, "sites": [["In", "6c", 0, 0, 0.066], ["In", "6c", 0, 0, 0.3377], ["Ga", "18h", 0.1634, 0.8366, 0.2154]], "relaxed_in": "r²SCAN", "starting_structure": "a calculated one, made by putting other elements into a structure from the Materials Project or the Crystallography Open Database and relaxing it with the learned potential PET-OMat"}, "values": {"filled_shells": {"In 5s": {"electrons_per_atom": 1.3, "centre_eV": -4.32, "lower_mark_eV": -8.4, "upper_mark_eV": -1.0}, "In 5p": {"electrons_per_atom": 1.6, "centre_eV": -3.84, "lower_mark_eV": -8.8, "upper_mark_eV": -0.6}, "Ga 4s": {"electrons_per_atom": 1.2, "centre_eV": -5.42, "lower_mark_eV": -9.9, "upper_mark_eV": -1.2}, "Ga 4p": {"electrons_per_atom": 1.9, "centre_eV": -4.15, "lower_mark_eV": -8.8, "upper_mark_eV": -0.7}}, "states_at_the_fermi_level_per_eV_per_atom": 0.4, "mean_states_per_eV_per_atom_in_ranges_from_the_fermi_level": {"−1.5 to 0 eV": 0.4, "−0.3 to 0 eV": 0.41, "0 to 0.3 eV": 0.39, "0 to 1.5 eV": 0.42}, "shares_at_the_fermi_level_percent": {"Ga 4p": 41, "In 5p": 27, "Ga 4s": 16, "In 5s": 13, "the rest": 2}, "states_at_the_fermi_level_per_eV_per_atom_of_its_element": {"In 5s": 0.13, "In 5p": 0.27, "Ga 4s": 0.11, "Ga 4p": 0.27}}, "ground_state": {"method": "r²SCAN", "program": "our DFT code", "energy_above_hull_meV_per_atom": 87, "magnetic_order": "none"}, "notes_on_the_results": {"notes": ["Within 1.5 eV of the Fermi level the density of states, per eV and atom and averaged over about 0.1 eV, is highest (0.48) at +1.00 eV. Within 1.5 eV of the Fermi level it is lowest (0.36) at −0.75 eV.", "The remaining notes are on the crystal's structure and ground state.", "Another structure of this formula, one from Alexandria in space group R-3m too but with its atoms arranged differently, lies 9 meV per atom below the crystal."]}, "run_times": {"this_property": ["Our DFT code, r²SCAN single point with density of states (10 atoms, 8×8×8 k-mesh, 14×14×14 k-mesh for the density of states): 32 s on 16 vCPUs (AMD EPYC)."]}}